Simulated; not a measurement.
{"what": "Modifying a surface, as before an etch: added Br, on bare TiN(100)", "coverage": "2 Br atoms in the cell, which is 2.8 per nm², or 1/4 for each (1×1) cell of the unreconstructed face", "series": "The coverage changes, through 1, 2, 4, 6, 8 and 12 in the cell.", "method": "Plane-wave PAW DFT in our DFT code, with a smooth cutoff centred on 570 eV, a shifted 4×4 mesh, a dipole correction, and Gaussian smearing of 0.2 eV, extrapolated to zero. Slabs and gases were relaxed in r²SCAN+rVV10. RPBE and rev-vdW-DF2 are single points on the r²SCAN+rVV10 structures and lattice, and of those only rev-vdW-DF2 has dispersion. The cell keeps the untreated lattice, so a modified layer can be strained. Energies have no zero-point, thermal or spin–orbit terms, and none is a barrier. Each slab's energy had a search for lower electronic states, spin-polarised ones included. Each gas is the lowest of a few shapes, in each functional's own lowest spin, which needn't be the measured ground state.", "starting_surface": "Ti₃₂N₃₂, over 71.4 Å². The slab was cut from the bulk crystal, with 4 atomic layers. The lowest 2 are held at the bulk's places.", "search": "Basin hopping with short anneals, on the learned potentials PET-MAD-XS and PET-MAD-S (1.6), which have no spin, tried 6,165 structures, with the added atoms on the surface, in its bonds and beneath it. The lowest structures with other added elements were also tried here, first on a learned potential. The surface's own atoms could move, but none was added or lost. A structure didn't count if a molecule had come off, if two like added atoms had bonded, if one lay among the held atoms, or if it stood over 6 Å above the starting top. DFT calculated 3 of them and relaxed 3, with PET-MAD-S choosing the optimiser's steps. DFT ranked them without spin, apart from the few that had a search for lower states. The lowest in this cell needn't be the real surface's form, nor one that it can reach.", "known_errors": "This surface's values haven't been checked against measurements. On elemental metals, r²SCAN+rVV10 overbound 14 measured adatoms by a mean 12% of their bonds (0.41 eV), and RPBE erred by 5%. Against nine measured enthalpies of reactions among main-group gases, the bare electronic energies were off by a mean 2% (0.16 eV) in r²SCAN+rVV10, 8% in RPBE, 5% in rev-vdW-DF2 and 2% in HSE06. Against four of tungsten's fluorides, which also lack spin–orbit coupling, r²SCAN+rVV10 overbound by a mean 7% (0.9 eV). Removal energies haven't been checked against measurements, and aren't etch rates. They can jump by several eV between coverages, with how well the hole heals. Of about 1,600 whose remaining atoms another calculation also reached, a fifth were over 10% lower with the rest in its lowest known form. RPBE's removal energies can be far below the others'. In one test each on Si, TiN and HfO₂, relaxing the slabs in RPBE at its own volume raised them by 1, 5 and 19% (up to 0.65 eV), which closed under a fifth of that difference. A second search, twice as hard and from another seed, ended over 0.05 eV a cell above or below the first in 3 of 78 plain overlayers, and in 33 of 76 rebuilt layers. Those 33 differed by a median 3% of the mean reaction energy (0.04 eV), and four by over 10%. On the same structures and one k-point, VASP differed from our DFT code by a mean 0.7% in both 173 reaction energies (0.01 eV) and 100 removal energies (0.03 eV). We relaxed six structures on this face again in r²SCAN+rVV10, on a slab with two more free layers. That raised their mean reaction energies by 1 to 5% (0.05 to 0.13 eV), and moved their changes of the work function by at most 4%.", "lowest_structure_in_r²SCAN+rVV10": "The added atoms lie on the surface, and break none of its back bonds.", "reaction_energies_eV (negative is downhill)": [{"reaction": "1/2 Br₂(g) → Br(surface)", "mean_from_the_starting_surface": {"r²SCAN+rVV10": -2.4, "RPBE": -1.78, "rev-vdW-DF2": -2.08}, "methods_on_its_sign": "they agree", "mean_from_1_to_2_in_the_cell": {"r²SCAN+rVV10": -2.27, "RPBE": -1.64, "rev-vdW-DF2": -1.97}}, {"reaction": "Br(g) → Br(surface)", "mean_from_the_starting_surface": {"r²SCAN+rVV10": -3.57, "RPBE": -2.9, "rev-vdW-DF2": -3.32}, "methods_on_its_sign": "they agree"}, {"reaction": "HBr(g) → Br(surface) + 1/2 H₂(g)", "mean_from_the_starting_surface": {"r²SCAN+rVV10": -1.88, "RPBE": -1.31, "rev-vdW-DF2": -1.64}, "methods_on_its_sign": "they agree"}], "taking_off_an_atom": {"about": "The energy to take one atom of the surface into the gas, alone or with ligands from within 5 Å. PET-MAD-S ranked up to 12 unlike atoms that have enough within that reach, mostly with only their own and the nearest others, and DFT relaxed what the easiest of those left behind. That had no further search, so each value is an upper bound on its reaction's energy in this cell. A lone atom was taken from a modified site. Bonds and moves are net changes, since a like atom can drop into the hole. Only these products were tried.", "from_this_surface": [{"leaves_as": "TiBr(g)", "its_unpaired_electrons_in_r²SCAN+rVV10": 3, "energy_eV": {"r²SCAN+rVV10": 7.71, "RPBE": 6.73, "rev-vdW-DF2": 8.09}, "methods_on_the_sign": "they agree", "bonds_cut": {"Ti–N": 5}, "its_ligands": "It had 1 of its 1 ligand already.", "atoms_tried": 2, "largest_move_of_the_rest_Å": 0.1}], "from_the_starting_surface": [{"leaves_as": "Ti(g)", "its_unpaired_electrons_in_r²SCAN+rVV10": 4, "energy_eV": {"r²SCAN+rVV10": 8.52, "RPBE": 8.07, "rev-vdW-DF2": 9.17}, "methods_on_the_sign": "they agree", "bonds_cut": {"Ti–N": 5}, "atoms_tried": 1, "largest_move_of_the_rest_Å": 0.13}]}, "the_modified_layer": {"about": "All in r²SCAN+rVV10, as means over each group. For the surface's own atoms, two numbers are the values before and after the modification. Bonds are judged by distance. A back bond joins two of the starting surface's atoms, other than H and terminal groups, and counts as broken once it's 25% longer or another atom has gone into it. ICOHP (more negative for a stronger covalent bond, and not a bond energy) and the bond order ICOBI come from our DFT code's own, still provisional projection, and compare only between bonds of the same elements. Bader's charges are left out where their basins are in doubt. Löwdin's depend on the projection, and show only trends.", "added_atoms": [{"atoms": "2 Br, bonded to 1 Ti", "height_over_those_Å": 2.46, "Bader_charge_e": -0.62, "Löwdin_charge_e": -0.38, "Br–Ti": {"length_Å": 2.465, "ICOHP_eV": -3.76, "ICOBI": 0.77}}], "lowest_and_highest_added_atom_over_the_starting_top_Å": [2.55, 2.55], "mean_distance_to_the_nearest_like_added_atom_Å": {"Br": 5.97}, "the_surface's_atoms": [{"atoms": "2 Ti, bonded to 1 Br of the added atoms", "rise_Å": 0.24, "Bader_charge_e": [1.84, 1.94], "change_of_Löwdin_charge_e": 0.03, "back_bonds_an_atom": {"before": 5.0, "kept": 5.0}, "kept_back_bonds": {"to": "N", "length_Å": [2.092, 2.148], "ICOHP_eV": [-3.52, -3.05], "ICOBI": [0.578, 0.486]}}], "broken_back_bonds_in_the_cell": 0}, "levels_eV": {"work_function_before_and_after": {"r²SCAN+rVV10": [2.8, 5.3], "RPBE": [2.63, 5.11], "rev-vdW-DF2": [3.19, 5.45]}, "its_change": {"r²SCAN+rVV10": 2.5, "RPBE": 2.48, "rev-vdW-DF2": 2.26}}, "other_structures": {"others_that_r²SCAN+rVV10_relaxed_to_within_0.01_to_0.2_eV_a_cell": 2}, "structure": {"about": "Relaxed in r²SCAN+rVV10, in Cartesian Å, and without its 32 deepest atoms.", "cell": [[8.449, 0.0, 0.0], [0.0, 8.449, 0.0], [0.0, 0.0, 26.0]], "added": ["Br 4.23 4.22 10.93", "Br 8.45 8.44 10.93"], "others": ["Ti 4.22 4.22 8.47", "Ti 0.00 8.45 8.47", "N 4.22 6.35 8.33", "N 0.00 2.13 8.33", "N 2.13 0.00 8.33", "N 2.09 4.22 8.33", "N 6.35 4.22 8.33", "N 4.22 2.09 8.33", "N 6.32 0.00 8.33", "N 0.00 6.32 8.33", "Ti 6.34 6.34 8.24", "Ti 2.11 2.11 8.24", "Ti 6.34 2.11 8.24", "Ti 2.11 6.34 8.24", "Ti 4.22 0.00 8.22", "Ti 0.00 4.22 8.22", "N 4.22 4.22 6.27", "N 0.00 0.00 6.27", "N 4.22 0.00 6.25", "N 0.00 4.22 6.25", "N 2.11 2.11 6.24", "N 6.34 6.34 6.24", "N 2.11 6.34 6.24", "N 6.34 2.11 6.24", "Ti 6.37 0.00 6.22", "Ti 2.14 4.22 6.22", "Ti 4.22 6.31 6.22", "Ti 4.22 2.14 6.22", "Ti 0.00 2.08 6.22", "Ti 6.31 4.22 6.22", "Ti 0.00 6.37 6.22", "Ti 2.08 0.00 6.22"]}, "run_times": ["r²SCAN+rVV10 relaxation of the starting surface in our DFT code, with other functionals' single points (64 atoms): 906 s on 16 vCPUs (AMD EPYC).", "r²SCAN+rVV10 relaxations of a gas in our DFT code, with other functionals' single points, 6 runs (1 to 2 atoms): 29 to 1,545 s each on 8 vCPUs (AMD EPYC, AMD EPYC 9755).", "relaxations with the treatment undone, on the learned potential PET-MAD-S (1.6): 18 s on 32 vCPUs (AMD EPYC 9755).", "r²SCAN+rVV10 relaxations of the surfaces that products leave behind, in our DFT code, with other functionals' single points, 2 runs (63 to 64 atoms): 399 to 1,302 s each on 32 vCPUs (AMD EPYC, Intel Xeon).", "basin hopping on the learned potentials PET-MAD-XS and PET-MAD-S (1.6), 2 runs (66 atoms): 570 to 624 s each on 16 vCPUs (AMD EPYC).", "r²SCAN+rVV10 relaxations of a coverage's candidates in our DFT code, with other functionals' single points (66 atoms): 1,845 s on 32 vCPUs (AMD EPYC 9755).", "relaxations with a learned potential, and not DFT (66 atoms): 1 s on one shared H100.", "a look for atoms to remove, on the learned potential PET-MAD-S (1.6): 16 s on 32 vCPUs (AMD EPYC 9755)."]}